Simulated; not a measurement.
{"formula": "GaV4S8", "space_group": "F-43m", "property": "the elastic constants, and the bulk, shear and Young's moduli", "method": {"name": "small strains, starting from the crystal as relaxed in revPBE", "program": "our DFT code", "run_in": "revPBE", "as_run": ["Our DFT code strained the relaxed crystal, in revPBE."], "in_general": "The cell is strained slightly along each independent direction, its atoms are relaxed, and the elastic constants are read from the stresses, in the ground state's own method and magnetic order. The moduli are Hill's means for a dense polycrystal at 0 K. They say how a perfect crystal gives at first, and nothing of when it yields or breaks. Our DFT code, VASP or ABINIT gives the forces and stresses, and our own scripts fit the constants to them. Outside our DFT code they also relax the atoms, and they correct VASP's stress for its cutoff.", "caveats": ["The ground state's runs didn't search the filling of the open d or f shell, so a state of lower energy, perhaps with a gap, may have been missed."]}, "notes": ["Our DFT code strained the relaxed crystal, in revPBE."], "structure": {"cell": {"a": 9.817}, "sites": [["Ga", "4a", 0, 0, 0], ["V", "16e", 0.3941, 0.3941, 0.3941], ["S", "16e", 0.1365, 0.1365, 0.1365], ["S", "16e", 0.6277, 0.6277, 0.6277]], "relaxed_in": "revPBE", "starting_structure": "a measured one from the Crystallography Open Database"}, "values": {"bulk_modulus_in_GPa": 67, "shear_modulus_in_GPa": 43, "Young's_modulus_in_GPa": 106}, "notes_on_the_results": {"notes": ["Elastic constants in GPa (atoms relaxed under strains of about 2%): C₁₁ = 114, C₁₂ = 44.3, C₄₄ = 49.7.", "A polycrystal, by Hill's mean: bulk modulus 67.3 GPa, shear modulus 43.0 GPa, Young's modulus 106 GPa, Poisson's ratio 0.24."]}, "run_times": {"this_calculation": ["Our DFT code, revPBE relaxation in a fixed cell for the elastic constants, 3 runs (13 atoms, 10×10×10 k-mesh, spin-polarised): from 42 s (2 steps) to 7.2 min (6 steps) on 16 vCPUs, summing to 11 min."]}}